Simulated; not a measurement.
{"fragment": "SiH3Cl", "formula": "SiH3Cl", "covered_by": "Br*, 10 in the cell, or 7.4 a nm²", "face": "Mo₃Si(110)", "about": "Part of a network of reactions for the thermal atomic layer deposition of Mo3Si on itself. The slab was cut from the crystal at rev-vdW-DF2's lattice (a = 4.891 Å), and is 6.7 Å thick, with its lowest 44% of atoms held and Si outermost. In rev-vdW-DF2 it had the lowest surface energy of 15 endings of 5 low-index faces that aren't polar, each in its smallest cell, at chemical potentials midway between those of the film's equilibria with its two neighbouring solids. In rev-vdW-DF2's tests of this slab with Cl, CO and an adatom, a finer k-mesh than the energies' moved an energy of adsorption by up to 0.008 eV (0.5%), a wider cell (where the site was the same) by 0.005 eV (0.3%), and more held layers by 0.05 eV (3.1%), where the percentages are of those energies' mean size.", "method": "Plane-wave PAW DFT in our DFT code. rev-vdW-DF2 made the structures and vibrations, from starts that learned potentials proposed, and r²SCAN+rVV10, optB88-vdW and RPBE are single points on those structures. optB88-vdW is close kin to rev-vdW-DF2, so their agreement shows little. RPBE has no dispersion, so it binds large fragments too weakly, to the slab and to each other. A star marks what is adsorbed. Energies are electronic, with no zero-point energy unless they say so. PET-MAD ran with D3 dispersion. The slab is Mo48Si24, with its lowest 32 atoms held, in a cell of 1.35 nm² by 27.5 Å, with a dipole correction. Its k-mesh is 2×2 shifted for structures and 3×3 shifted for energies, which are extrapolated from a Gaussian smearing of 0.2 eV. Each energy had a search for lower electronic states. rev-vdW-DF2's also tested for a magnet, and the other methods have spin only where it found one. In a bond or a structure the slab's atoms are marked (s) and the layer's (l), and z is from the slab's highest atom under the layer alone. Atoms count as bonded within 1.22 times the sum of their covalent radii plus 0.1 Å, and hollows of different stacking aren't told apart. Wavenumbers are with the slab held still, so by the reduced mass the stretch of a bond to one of its atoms is too low, by up to about half where that atom is much the lighter. The layer is held still too, so the stretch of a heavy atom's bond to one of its light atoms can be several times too low. The layer's copies are spectators, and whatever the equation names is added to them. Every structure has that same count, which stay whole on the slab but are arranged anew, and its energy is taken against the layer alone, as its own search arranged it, which needn't be the lowest way. What is added can squeeze the spectators into the rest of a small cell, which can cost more than on a wide face at this coverage. Only a metal atom that is added, bare or in a complex, may bond to spectators, and not if one of its ligands is their like. Any other bond to one counts as another species, and so as another step. Whether such a layer would form, or last at a process's temperature, isn't tested here.", "the_layer_alone_in_rev-vdW-DF2": {"copies_by_their_bonds": {"Br to 1 Mo and 1 Si": 6, "Br to 1 Mo": 2, "Br to 1 Si": 2}}, "known_errors": ["Against 9 binding energies of H, O and small molecules on Ru, Rh and Ir, derived from measurements, the mean absolute error was 0.33 eV (29% of the mean size) in rev-vdW-DF2, 0.49 (43%) in r²SCAN+rVV10, 0.33 (29%) in optB88-vdW and 0.29 (25%) in RPBE. In rev-vdW-DF2, all of them were too strong. RPBE's error is mostly that of NH₃ and two alkanes, which it binds too weakly or not at all. In rev-vdW-DF2, 7 differences between them of over 0.2 eV (0.61 on average) were 25% off, and 100% had the right sign. So rev-vdW-DF2 missed our pass mark (0.2 eV and 25%, with differences under 50% off and 85% right in sign). Trends between faces are barely tested. No measured case had a halogen, a precursor or a large ligand, or was on Mo or a compound.", "That check is of clean faces. Among spectators only two values were checked, water's binding among O on Ru and CO's barrier to burning among O on Rh (with 0.44 of a layer, against the measured 0.5), and the mean absolute error was 0.18 eV (20% of the mean size) in rev-vdW-DF2, 0.33 (37%) in r²SCAN+rVV10, 0.18 (21%) in optB88-vdW and 0.27 (30%) in RPBE. These are too few for a pass.", "A lower arrangement may exist. A fragment that is no step's reactant has seldom had such a start.", "Of 161 random states and tops on covered faces, a search twice as long from another seed found one lower by over 0.1 eV for 29 (18%), by 1.12 eV at most, and only a higher one for 25. It found one for 1 of the 2 that had none.", "In 14 random cases with no spin in the narrower cells, VASP's r²SCAN+rVV10 gave the saddles' heights over their two ends within 0.008 eV of this program's on average (1.0% of their mean size), and 0.04 eV at worst."], "search": "The learned potential PET-MAD relaxed 56 starts, and then 48 changes to the lowest. The starts brought the free molecule down onto the layer or into a hole in it, or took its poses from the clean face, so a lower form may lie behind a barrier. Some were set aside, as it bonded to a spectator (2 starts); it broke up (1 start). Another learned potential relaxed the lowest again. DFT relaxed 5 of the proposed structures.", "reaction": "SiH3Cl(g) → SiH3Cl*", "its_energy_eV": {"covered": {"rev-vdW-DF2": -0.26, "r²SCAN+rVV10": -0.27, "optB88-vdW": -0.34, "RPBE": 0.13, "range": "0.47 eV, 188% of their mean size (0.08 eV without RPBE)", "signs": "differ, but only by RPBE's"}, "clean": {"rev-vdW-DF2": -1.57, "r²SCAN+rVV10": -1.69, "optB88-vdW": -1.43, "RPBE": -0.9}}, "rise_from_the_clean_face_eV": {"rev-vdW-DF2": 1.31, "r²SCAN+rVV10": 1.42, "optB88-vdW": 1.09, "RPBE": 1.02, "range": "0.40 eV, 33% of their mean size (0.33 eV without RPBE)", "signs": "agree"}, "entrance": {"about": "A rough estimate of what it costs to get through the layer. PET-MAD pressed the molecule through the layer onto the slab and lifted it off in several ways, and DFT relaxed only the highest point of the lowest one or two, with the height of its centre held and springs that keep its bonds from stretching far, which can raise it. A point whose layer then moved by over 0.8 Å is passed over, so the easiest way in may be lower. It lay 1.8 Å from the slab. That is no saddle, it includes any rearranging of the layer, and the factor has no entropy.", "above_the_free_molecule_eV": {"rev-vdW-DF2": 0.62, "r²SCAN+rVV10": 0.56, "optB88-vdW": 0.72, "RPBE": 1.88, "range": "1.32 eV, 140% of their mean size (0.16 eV without RPBE)", "signs": "agree"}, "°C": [200, 300, 400], "log10_Boltzmann_factor": {"rev-vdW-DF2": [-6.6, -5.4, -4.6], "r²SCAN+rVV10": [-5.9, -4.9, -4.2], "optB88-vdW": [-7.7, -6.3, -5.4], "RPBE": [-20.0, -16.5, -14.1], "range": [14.1, 11.6, 9.9], "range_without_RPBE": [1.8, 1.4, 1.2]}}, "in_rev-vdW-DF2": {"bonded": "it lies clear of the slab", "bonded_on_the_clean_face": "Si to 2 Mo and 2 Si; H to 1 Mo (×2)", "bonds_to_the_slab_Å": "none, and the nearest contact is 4.54 Å", "own_bonds_Å": {"Si1–H2": 1.49, "Si1–H3": 1.49, "Si1–H4": 1.49, "Si1–Cl5": 2.08}, "bader_charge_e": -0.0, "bader_charges_e": {"Si1": 2.69, "H2": -0.64, "H3": -0.65, "H4": -0.64, "Cl5": -0.76}, "work_function_eV": {"the_layer_alone": 5.41, "with_it": 5.31}, "wavenumbers_cm-1": "26 31 42 44 57 125 512 637 639 911 918 925 2178 2195 2196", "to_the_nearest_spectators_Å": ["H4–Br(l) 3.32", "Cl5–Br(l) 3.66", "Cl5–Br(l) 3.83"], "structure_Å": "Si1 0.00 0.00 4.93; H2 -1.38 0.45 4.60; H3 0.12 -0.33 6.38; H4 0.40 -1.16 4.09; Cl5 1.30 1.57 4.52; Br(l) 0.99 -3.41 1.72; Br(l) 2.93 -0.14 1.73; Br(l) 2.64 3.79 1.71"}, "notes": ["SiH3Cl* is bound differently on the clean face (Si to 2 Mo and 2 Si; H to 1 Mo (×2)), so the two faces' values are of unlike states."], "run_times": ["a search for a fragment's layers with the learned potential PET-MAD (92 atoms): 2,892 s on 16 vCPUs (AMD EPYC).", "anneals by molecular dynamics, and relaxations with a learned potential, and not DFT (82 atoms): 86 s on one shared H100.", "relaxations with a learned potential, and not DFT, 2 runs (82 to 87 atoms): 2 s each on one shared H100.", "rev-vdW-DF2 relaxation of a slab in our DFT code, 9 runs (82 to 87 atoms): 75 to 266 s each on 16 vCPUs (AMD EPYC, Intel Xeon).", "rev-vdW-DF2 single point on a slab in our DFT code, with a search for lower electronic states, 6 runs (82 to 87 atoms): 25 to 771 s each on 16 vCPUs (AMD EPYC, Intel Xeon).", "a search for a fragment's poses with the learned potential PET-MAD (77 atoms): 253 s on 16 vCPUs (AMD EPYC).", "a search for a fragment's poses among spectators with the learned potential PET-MAD (87 atoms): 523 s on 16 vCPUs (AMD EPYC).", "r²SCAN+rVV10 single point on a slab in our DFT code, with a search for lower electronic states, 4 runs (82 to 87 atoms): 147 to 207 s each on 16 vCPUs (AMD EPYC).", "optB88-vdW single point on a slab in our DFT code, with a search for lower electronic states, 4 runs (82 to 87 atoms): 52 to 193 s each on 16 vCPUs (AMD EPYC, Intel Xeon).", "RPBE single point on a slab in our DFT code, with a search for lower electronic states, 4 runs (82 to 87 atoms): 39 to 60 s each on 16 vCPUs (AMD EPYC, Intel Xeon).", "rev-vdW-DF2 force constants of an adsorbate by finite differences in our DFT code (87 atoms): 671 s on 16 vCPUs (AMD EPYC).", "rev-vdW-DF2 relaxation with a molecule's height held in our DFT code, with the learned potential PET-MAD choosing the steps (87 atoms): 66 s on 16 vCPUs (AMD EPYC)."]}